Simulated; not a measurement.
{"formula": "Ca2LaSbO6", "space_group": "Pc", "property": "band gap", "method": {"name": "HSE06, without phonons or spin–orbit coupling, but for the values that name the coupling", "program": "dft"}, "notes": ["HSE06's band edges were sought on its k-mesh, at points where the ground state's bands lie at or near their edges, and where its own levels pointed to a narrower gap. So a place that symmetry doesn't fix is usually taken from those bands, and is only rough.", "The change that spin–orbit coupling makes to the gap is from HSE06 made self-consistent with it.", "Coordinates of k are in the reciprocal axes of the conventional cell."], "structure": {"cell": {"a": 5.67, "b": 5.891, "c": 9.947, "beta": 124.74}, "sites": [["Ca", "2a", 0, 0.1965, 0], ["Ca", "2a", 0.2312, 0.2475, 0.7476], ["La", "2a", 0.4639, 0.3012, 0.4945], ["Sb", "2a", 0.7293, 0.249, 0.2456], ["O", "2a", 0.0651, 0.0664, 0.2983], ["O", "2a", 0.3927, 0.4312, 0.1938], ["O", "2a", 0.4859, 0.0288, 0.6801], ["O", "2a", 0.6156, 0.2963, 0.0171], ["O", "2a", 0.8511, 0.1983, 0.4758], ["O", "2a", 0.9708, 0.4693, 0.8123]], "relaxed_in": "r²SCAN", "starting_structure": "a calculated one from the Alexandria database"}, "values": {"band_gap_eV": 5.74, "gap_type": "indirect", "valence_top_at": "near k = (0.08, 0.5, 0.21)", "conduction_bottom_at": "Γ", "least_direct_gap_eV": 6.01, "least_direct_gap_at": "Γ", "band_gap_with_spin_orbit_eV": 5.73, "least_direct_gap_with_spin_orbit_eV": 6.01}, "ground_state": {"method": "r²SCAN", "program": "dft", "energy_above_hull_meV_per_atom": 0, "band_gap_eV": 4.68, "band_gap_with_spin_orbit_eV": 4.68, "magnetic_order": "none"}, "notes_on_the_results": {"on_the_method": {"known_error": "In our tests on crystals other than halides to which it gave 4 to 6 eV, HSE06 missed 14 measured band gaps by 0.4 eV on average, nearly always too narrow, and 28 edges of absorption by as much, either way."}}, "run_times": {"this_property": ["HSE06 single point with band energies, 2 runs (20 atoms): 24 s (18 k-points, bands at 1 k-point) and 39 s (24 k-points, bands at 7 k-points) on 16 vCPUs (AMD EPYC).", "HSE06+SOC single point with band energies (20 atoms, 18 k-points, bands at 1 k-point): 1.7 min on 32 vCPUs (AMD EPYC).", "Together these used 70 vCPU-minutes."]}}